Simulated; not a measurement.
{"formula": "La0.5Dy1.5O3", "space_group": "Ia-3", "property": "random alloy", "of": {"alloy": "(La1-xDyx)2O3", "x": 0.75}, "method": {"name": "r²SCAN on a special quasirandom cell of 120 atoms, at 0 K and without the entropy of mixing; the gap is HSE06's without spin–orbit coupling, self-consistent on one k-point, plus what a dense mesh adds in the end members, and with degenerate band edges averaged", "program": "Our DFT code, and icet 4.0 for the arrangement"}, "notes": ["Those differ slightly, which adds to the error of any difference between the runs, and can by itself fail a check.", "Real 4f levels can lie within the gap, and absorb light below it.", "The distances are means over each shared site's 6 nearest atoms.", "La is spread evenly over 2 kinds of site, though real atoms may prefer one.", "Our list of phases has no other structure of this formula, so none was compared.", "Dy is calculated as trivalent, with its 4f electrons held in the core, so their moment and levels are left out. Its PAW file is pslibrary's, regenerated with an added f projector that was set by agreement with VASP.", "Holding 4f in the core leaves false steps in formation energy from one lanthanide to the next. In our tests against measurement, and relative to La₂O₃, the sesquioxides in plain r²SCAN are bound too weakly by 0.4 eV for each Pr, 0.25 for Nd and 0.1 for Sm, and too strongly by up to 0.1 for Tb to Er and 0.2 for Tm. Gd's and Lu's, with 4f in the valence, are 0.15 and 0.2 too weak on that scale. The steps are smaller in alloys. A frozen 4f shell overstates the lanthanides' contraction. In our r²SCAN tests against measured cells, insulators' volumes were typically 2% too large with Pr or Nd and 1 to 2% too small with Dy to Tm, against 0.5% too large with Y, La or Lu.", "Coordinates of k are in the reciprocal axes of the conventional cell."], "caution": "Some of these results are doubtful; see the notes after them.", "structure": {"cell": {"a": 10.79}, "sites": [[{"La": 0.25, "Dy": 0.75}, "8a", 0, 0, 0], [{"La": 0.25, "Dy": 0.75}, "24d", 0.2812, 0, 0.25], ["O", "48e", 0.0995, 0.1406, 0.6292]], "relaxed_in": "r²SCAN", "starting_structure": "one between the relaxed La2O3 and Dy2O3, both begun in the structure of La2O3, which is a calculated one from the Materials Project"}, "values": {"band_gap_eV": 5.22, "band_gap_with_spin_orbit_eV": null, "gap_type": null, "bowing_at_this_x_eV": null, "end_members_gaps_in_this_structure_eV": {"La2O3": 4.92, "Dy2O3": 5.48}, "mixing_energy_meV_per_atom": 20.0, "interaction_parameter_eV_per_shared_site": 0.267, "formation_energy_eV_per_atom": -3.833, "density_g_per_cm3": 7.64, "volume_Å3_per_atom": 15.7, "volume_above_vegards_law_percent": -0.1, "mean_nearest_neighbour_distances_Å": {"La–O": 2.41, "Dy–O": 2.3}}, "ground_state": {"method": "r²SCAN", "program": "our DFT code", "energy_above_hull_meV_per_atom": 20}, "notes_on_the_results": {"notes": ["The valence top has only 45% of its weight near k = (0.5, 0, 0), unlike an end member's, so the gap counts as neither direct nor indirect. It may be narrower in a larger cell.", "The gap with spin–orbit coupling isn't given, since our DFT code can't add it with the PAW data that hold the 4f electrons of Dy in the core.", "The bowing has no value, since a band edge is unlike the end members'. Taken as they stand, the gaps would give 0.84 eV.", "That figure is of the gap from near k = (0.5, 0, 0) to Γ, which is 5.06 eV in La2O3 and 5.48 in Dy2O3.", "Holding 4f in the core leaves false steps in volume: in our tests it was about 2% too large with Pr or Nd and 1 to 2% too small with Dy to Tm, against about 0.5% too large with La, Y or Lu. So the end members' difference in size, and the mixing energy that comes from it, can be far off where that difference is small.", "The structure is the supercell's average, in La2O3's symmetry, and the atoms lie up to 0.24 Å from its sites. A learned potential took the relaxation's first steps, and DFT finished it.", "The formation energy is relative to hcp Dy, double hcp La and O₂ molecules."], "on_the_method": {"known_error": "In our tests on crystals other than halides to which it gave 4 to 6 eV, HSE06 missed 14 measured band gaps by 0.4 eV on average, nearly always too narrow, and 28 edges of absorption by as much, either way."}}, "run_times": {"this_property": ["The learned potential PET-MAD, first guess at the structure, which DFT may not use (40 atoms): 15 s on 4 vCPUs (AMD EPYC).", "Our DFT code, r²SCAN single point, 4 runs (40 atoms): from 8 s to 12 s (both of those: 3×3×3 k-mesh, spin-polarised) on 16 vCPUs (AMD EPYC), summing to 40 s.", "Our DFT code, r²SCAN single point, 2 runs (40 atoms, 24 k-points): 24 to 30 s each on 4 vCPUs (AMD EPYC).", "Our DFT code, r²SCAN relaxation, 3 runs: from 10 s (40 atoms, 3×3×3 k-mesh, 6 steps) to 88 s (120 atoms, 2×2×2 k-mesh, 4 steps) on 16 vCPUs (AMD EPYC), summing to 1.9 min.", "Our DFT code, r²SCAN single point with band energies, 6 runs: from 10 s (40 atoms, 3×3×3 k-mesh, bands at 12 k-points) to 40 s (120 atoms, 1 k-point, bands at 5 k-points) on 16 vCPUs (AMD EPYC), summing to 1.8 min.", "The learned potential PET-OMat, first guess at the structure, which DFT may not use (40 atoms): 11 s on 4 vCPUs (AMD EPYC).", "The learned potential PET-OMat, relaxations of the shaken end members, with the choice of their supercell (120 atoms): 48 s on 4 vCPUs (AMD EPYC).", "Our DFT code, HSE06 single point with band energies, 2 runs (40 atoms, bands at 3 k-points): 43 s (2×2×2 k-mesh) and 2.4 min (3 k-points) on 16 vCPUs (AMD EPYC).", "Our DFT code, HSE06 single point with band energies, 2 runs (40 atoms, bands at 3 k-points): 2.6 min (2×2×2 k-mesh) and 3.7 min (3 k-points) on 16 vCPUs (AMD EPYC).", "icet and the learned potential PET-OMat, search for a special quasirandom structure, and its relaxation to start DFT from (120 atoms): 37 s on 4 vCPUs (Intel Xeon).", "Our DFT code, HSE06 single point with unfolded bands (120 atoms, 1 k-point, bands at 3 k-points): 44 min on 16 vCPUs (AMD EPYC).", "Together these used 16 vCPU-hours.", "Its runs, timed or not, include those on its pure end members."]}}